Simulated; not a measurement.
{"formula": "Ni3Te2", "space_group": "C2/m", "property": "band gap", "method": {"name": "HSE06, without phonons or spin–orbit coupling", "program": "dft", "known_error": "In our tests HSE06 closed several narrow gaps, of up to 0.3 eV, and an optical one of 0.75 eV. A zero can also be false where the real crystal has a lower symmetry."}, "notes": ["The calculation keeps the crystal's symmetry, so it could miss a gap that needs orbitals or charges to order, or atoms to pair."], "caution": "The crystal's structure or ground state is in some doubt; see the notes after the results.", "structure": {"cell": {"a": 6.793, "b": 3.979, "c": 7.008, "beta": 108.18}, "sites": [["Ni", "2a", 0, 0, 0], ["Ni", "4i", 0.3762, 0, 0.1234], ["Te", "4i", 0.2395, 0, 0.726]], "relaxed_in": "r²SCAN+rVV10", "starting_structure": "a calculated one from the Alexandria database"}, "values": {"band_gap_eV": 0.0, "band_gap_with_spin_orbit_eV": null}, "ground_state": {"method": "r²SCAN+rVV10", "program": "dft", "energy_above_hull_meV_per_atom": 26, "band_gap_eV": 0.0, "band_gap_with_spin_orbit_eV": 0.0, "magnetic_order": "none"}, "notes_on_the_results": {"notes": ["HSE06 with spin–orbit coupling wasn't run, since so plain a metal would have no gap with it either.", "The remaining notes are on the crystal's structure and ground state.", "The crystal's relaxation began in space group P-3m1 with 5 atoms in the primitive cell, and didn't keep that symmetry.", "The crystal lies 26 meV per atom above another structure of this formula, one built by analogy with a form of Ni₃Se₂, in space group R32.", "Another structure of this formula, a measured one (COD 1533591) in space group P2_1/m, lies 17 meV per atom below the crystal."]}, "run_times": {"this_property": ["HSE06 single point with band energies (5 atoms, 196 k-points, bands at 8 k-points): 11 s on 16 vCPUs (AMD EPYC).", "HSE06 single point (5 atoms, 196 k-points): 10 s on 16 vCPUs (AMD EPYC).", "Together these used 5.6 vCPU-minutes."]}}